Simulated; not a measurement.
{"formula": "CuRh2S4", "space_group": "Fd-3m", "property": "relaxed structure and ground state", "method": {"name": "BLYP", "program": "dft", "in_general": "The crystal is relaxed with density functional theory in a plane-wave PAW code, using BLYP, a GGA functional, with spin. DFT starts from a learned potential's guess (PET-MAD or PET-OMat) where that lies near the starting structure, and from the starting structure too where the guess goes far. A few collinear magnetic orders are tried wherever a moment survives, and the relaxation keeps the starting symmetry unless such an order lowers it. All this is at 0 K, for perfectly ordered crystals, without zero-point energy, spin–orbit coupling, a Hubbard U or long-range dispersion forces."}, "values": {"volume_Å3_per_atom": 18.27, "density_g_per_cm3": 5.16, "formation_energy_eV_per_atom": -0.442, "band_gap_eV": 0.0, "magnetic_order": "none"}, "structure": {"origin_choice": 2, "cell": {"a": 10.077}, "sites": [["Cu", "8a", 0.125, 0.125, 0.125], ["Rh", "16d", 0.5, 0.5, 0.5], ["S", "32e", 0.26, 0.26, 0.26]], "relaxed_in": "BLYP", "starting_structure": "a measured one from the Crystallography Open Database", "before_relaxation": {"space_group": "Fd-3m", "origin_choice": 2, "cell": {"a": 9.791}, "sites": [["Cu", "8a", 0.125, 0.125, 0.125], ["Rh", "16d", 0.5, 0.5, 0.5], ["S", "32e", 0.259, 0.259, 0.259]]}}, "measured": ["Measured at an unlisted temperature: a = 9.791 Å (Riedel et al., Journal of Solid State Chemistry, 1981; COD 9012150). The relaxed volume is 9.0% larger. In the measured cell, the relaxed fractional coordinates put every atom within 0.02 Å of its measured place."], "notes_on_the_results": {"notes": ["Relaxed CuRh₂S₄: space group Fd-3m, 14 atoms in the primitive cell, 18.27 Å³ per atom, 5.16 g/cm³", "Neighbours: Cu has 4 S at 2.36 Å [CuS₄ tetrahedron]. Rh has 6 S at 2.42 Å [RhS₆ octahedron, angles 85 to 95°]. S has 1 Cu at 2.36 Å and 3 Rh at 2.42 Å. The shortest Rh–Rh distance is 3.56 Å.", "Formation energy: −0.442 eV per atom, from fcc Cu (space group Fm-3m), fcc Rh (space group Fm-3m) and orthorhombic S₈ (space group Fddd).", "Magnetism: no moments. No lower state came from starting with parallel or opposed spins.", "Band gap (BLYP): none, so it is a metal. The density of states at the Fermi level, averaged over about 0.1 eV, is 0.84 per eV per atom."]}, "run_times": {"this_calculation": ["BLYP single point, 12 runs: from 5 s (14 atoms, 128 k-points, light settings) to 54 s (28 atoms, 64 k-points, spin-polarised, light settings) on 4 vCPUs (AMD EPYC), summing to 3.1 min.", "BLYP single point (28 atoms, 64 k-points, spin-polarised, light settings): 25 s on 16 vCPUs (AMD EPYC).", "BLYP relaxation (14 atoms, 6×6×6 k-mesh, 5 steps): 15 s on 4 vCPUs (AMD EPYC).", "BLYP single point with band energies (14 atoms, 6×6×6 k-mesh, bands at 47 k-points): 12 s on 4 vCPUs (AMD EPYC).", "Together these used 21 vCPU-minutes."]}}